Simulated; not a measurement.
{"series": "Capture at the levels of Ba_Hf–F_i in monoclinic HfO₂", "what_changes": "the charge", "about": "These values are gathered from the members' own records, and the series may have further members that aren't given here. A pair of members is compared in the methods that have both. The methods disagree on it if two put it in opposite orders, each by more than any stated margin, and it's otherwise too close to tell if one is within that margin. Signs are counted likewise. A percentage is null where the mean size is within the margin. Agreement between methods doesn't show that they're right.", "quantities": [{"quantity": "the level above the valence band, in eV", "methods_and_checks": ["DFT, in supercells of 120 to 224 sites, with the screened hybrid HSE06, r²SCAN with 1/ε∞ of exact exchange (DD-r²SCAN), the middle-range hybrid HISS and plain r²SCAN. Each has its own band edges and its own curves, along the line between the two charges' minima. A small v is a vacancy. HSE06's levels passed their lab check, missing 55 measured ones, mostly in Si, Ge and GaN, by 0.13 eV on average (10% of the gap), while HISS's and r²SCAN's failed it. HSE06's differences within a host missed by 0.14 eV, nearly their own mean size, its only three in oxides were about 0.4 eV too shallow, and no gate oxide or silicon nitride was checked."], "members": [{"member": "(0/-1)", "note": "Its own record has further notes.", "HSE06": 0.96, "DD-r²SCAN": 1.43, "HISS": 1.46, "r²SCAN": 0.36}, {"member": "(-1/-2)", "note": "-2 is never the stable charge. Its own record has further notes.", "HSE06": 2.59, "DD-r²SCAN": 2.89, "HISS": 3.19, "r²SCAN": 1.6}, {"member": "(-2/-3)", "note": "-2 is never the stable charge.", "HSE06": 1.87, "DD-r²SCAN": 2.31, "HISS": 2.34, "r²SCAN": 1.21}], "agreement": {"margin": 0.03, "all methods": {"on_each_member's_sign": {"disagree": 0}, "on_each_pair's_order": {"disagree": 0}}, "DD-r²SCAN against HSE06": {"on_each_member's_sign": {"disagree": 0}, "on_each_pair's_order": {"disagree": 0}, "mean_difference": 0.403, "mean_absolute_difference_as_percent_of_the_mean_size": 22.3, "mean_absolute_difference_in_changes_between_members_as_percent_of_their_mean_size": 10.4}, "HISS against HSE06": {"on_each_member's_sign": {"disagree": 0}, "on_each_pair's_order": {"disagree": 0}, "mean_difference": 0.523, "mean_absolute_difference_as_percent_of_the_mean_size": 29.0, "mean_absolute_difference_in_changes_between_members_as_percent_of_their_mean_size": 8.0}, "r²SCAN against HSE06": {"on_each_member's_sign": {"disagree": 0}, "on_each_pair's_order": {"disagree": 0}, "mean_difference": -0.75, "mean_absolute_difference_as_percent_of_the_mean_size": 41.5, "mean_absolute_difference_in_changes_between_members_as_percent_of_their_mean_size": 23.9}}}, {"quantity": "the mean of the two charges' relaxation energies, in eV", "methods_and_checks": ["DFT, in supercells of 120 to 224 sites, with the screened hybrid HSE06, r²SCAN with 1/ε∞ of exact exchange (DD-r²SCAN), the middle-range hybrid HISS and plain r²SCAN. Each has its own band edges and its own curves, along the line between the two charges' minima. A small v is a vacancy. These missed their lab check: 20 in HSE06, mostly in GaN, were too large by 0.17 eV on average (53% of their mean), as an offset and not a factor, though changes within a host were good to 28%."], "members": [{"member": "(0/-1)", "note": "Its own record has further notes. HSE06's, DD-r²SCAN's and r²SCAN's rest on an extended curve.", "HSE06": 1.23, "DD-r²SCAN": 1.34, "HISS": 1.42, "r²SCAN": 0.89}, {"member": "(-1/-2)", "note": "-2 is never the stable charge. Its own record has further notes. HSE06's, DD-r²SCAN's, HISS's and r²SCAN's rest on an extended curve.", "HSE06": 3.43, "DD-r²SCAN": 3.57, "HISS": 4.0, "r²SCAN": 2.78}, {"member": "(-2/-3)", "note": "-2 is never the stable charge. r²SCAN's rests on an extended curve.", "HSE06": 1.53, "DD-r²SCAN": 1.6, "HISS": 1.69, "r²SCAN": 1.27}], "agreement": {"margin": 0.03, "all methods": {"on_each_member's_sign": {"disagree": 0}, "on_each_pair's_order": {"disagree": 0}}, "DD-r²SCAN against HSE06": {"on_each_member's_sign": {"disagree": 0}, "on_each_pair's_order": {"disagree": 0}, "mean_difference": 0.107, "mean_absolute_difference_as_percent_of_the_mean_size": 5.2, "mean_absolute_difference_in_changes_between_members_as_percent_of_their_mean_size": 3.2}, "HISS against HSE06": {"on_each_member's_sign": {"disagree": 0}, "on_each_pair's_order": {"disagree": 0}, "mean_difference": 0.307, "mean_absolute_difference_as_percent_of_the_mean_size": 14.9, "mean_absolute_difference_in_changes_between_members_as_percent_of_their_mean_size": 18.6}, "r²SCAN against HSE06": {"on_each_member's_sign": {"disagree": 0}, "on_each_pair's_order": {"disagree": 0}, "mean_difference": -0.417, "mean_absolute_difference_as_percent_of_the_mean_size": 20.2, "mean_absolute_difference_in_changes_between_members_as_percent_of_their_mean_size": 17.7}}}, {"quantity": "the classical barrier to capturing an electron, in eV, where the level is in the gap and the curves give one under 2.5", "methods_and_checks": ["DFT, in supercells of 120 to 224 sites, with the screened hybrid HSE06, r²SCAN with 1/ε∞ of exact exchange (DD-r²SCAN), the middle-range hybrid HISS and plain r²SCAN. Each has its own band edges and its own curves, along the line between the two charges' minima. A small v is a vacancy. These missed their lab check: half of 16 in HSE06 were 0.12 to 2.3 eV where the measured activation energy is under 0.09, so a high one doesn't show that the real capture is slow."], "members": [{"member": "(0/-1)", "note": "Its own record has further notes."}, {"member": "(-1/-2)", "note": "-2 is never the stable charge. Its own record has further notes. HSE06's, DD-r²SCAN's, HISS's and r²SCAN's rest on an extended curve.", "HSE06": 0.07, "DD-r²SCAN": 0.02, "HISS": 0.09, "r²SCAN": 0.04}, {"member": "(-2/-3)", "note": "-2 is never the stable charge."}]}, {"quantity": "the classical barrier to capturing a hole, in eV, where the level is in the gap and the curves give one under 2.5", "methods_and_checks": ["DFT, in supercells of 120 to 224 sites, with the screened hybrid HSE06, r²SCAN with 1/ε∞ of exact exchange (DD-r²SCAN), the middle-range hybrid HISS and plain r²SCAN. Each has its own band edges and its own curves, along the line between the two charges' minima. A small v is a vacancy. These missed their lab check: half of 16 in HSE06 were 0.12 to 2.3 eV where the measured activation energy is under 0.09, so a high one doesn't show that the real capture is slow."], "members": [{"member": "(0/-1)", "note": "Its own record has further notes. HSE06's, DD-r²SCAN's, HISS's and r²SCAN's rest on an extended curve.", "HSE06": 0.0, "DD-r²SCAN": 0.01, "HISS": 0.0, "r²SCAN": 0.05}, {"member": "(-1/-2)", "note": "-2 is never the stable charge. Its own record has further notes.", "HSE06": 0.01, "DD-r²SCAN": 0.0, "HISS": 0.01, "r²SCAN": 0.04}, {"member": "(-2/-3)", "note": "-2 is never the stable charge. HSE06's, DD-r²SCAN's, HISS's and r²SCAN's rest on an extended curve.", "r²SCAN": 0.02}]}]}